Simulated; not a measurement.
{"formula": "Ga5AlSn", "space_group": "P4/mmm", "property": "electric field gradients and quadrupole couplings", "method": {"name": "r²SCAN", "program": "dft", "known_error": "In our tests on 74 crystals, 83 quadrupole couplings of various elements lay typically 10% from the measured ones, and within 25% four times in five, though small ones can be far off."}, "notes": ["The gradients are for atoms at rest. Vzz is the tensor's principal value of largest size. A coupling is the size of eQVzz/h, for the isotope's tabulated quadrupole moment Q (Stone, IAEA, INDC(NDS)-0833, 2021). A site's number counts its element's sites in the structure's order.", "Spin–orbit coupling is left out, which can move the gradients at and beside Sn. In our tests it moved some heavy elements' by next to nothing, and Bi's in Bi₂Se₃ by over half.", "The remaining notes are on the crystal's structure and ground state.", "r²SCAN puts grey tin, the reference for Sn, about 0.1 eV per atom too far below white tin, the metal (against the real difference in Mehl et al., arXiv:2010.07168). So a metal's formation energy can be about 0.1 eV too high for each Sn atom, as our fit to measured intermetallics also finds, with a wide scatter. That changes its energy above the hull only where elemental Sn is a competing phase."], "caution": "Some of these results are doubtful; see the notes after them.", "structure": {"cell": {"a": 4.135, "c": 8.115}, "sites": [["Ga", "1a", 0, 0, 0], ["Ga", "4i", 0, 0.5, 0.2415], ["Al", "1c", 0.5, 0.5, 0], ["Sn", "1b", 0, 0, 0.5]], "relaxed_in": "r²SCAN", "starting_structure": "a calculated one from the Alexandria database"}, "values": {"sites": {"Ga1": {"Vzz_1e21_V_per_m2": 0.39, "asymmetry": 0.0, "isotope": "69Ga", "quadrupole_coupling_size_MHz": 1.59, "highest_NQR_line_MHz": 0.796}, "Ga2": {"Vzz_1e21_V_per_m2": -1.15, "asymmetry": 0.75, "isotope": "69Ga", "quadrupole_coupling_size_MHz": 4.75, "highest_NQR_line_MHz": 2.59}, "Al": {"Vzz_1e21_V_per_m2": -0.44, "asymmetry": 0.0, "Vzz_axis": "along c", "isotope": "27Al", "quadrupole_coupling_size_MHz": 1.56, "highest_NQR_line_MHz": 0.469}, "Sn": {"Vzz_1e21_V_per_m2": -1.98, "asymmetry": 0.0}}}, "ground_state": {"method": "r²SCAN", "program": "dft", "energy_above_hull_meV_per_atom": 136, "magnetic_order": "none"}, "notes_on_the_results": {"notes": ["By Löwdin's projections, Al's p orbital along the axis of Vzz holds 0.63 electrons, and the two across it 0.60 each on average. These counts move charge from anions to cations, so they compare only between sites with like neighbours, and to about 0.03 electron. In our tests an imbalance of under 0.2 electron followed the gradient poorly.", "At Ga1, Ga2 and Sn, a coarser mesh of k-points may change the gradient by up to a quarter, or by 0.04 × 10²¹ V/m² where it is small."]}, "run_times": {"this_property": ["r²SCAN single point with electric field gradients (7 atoms, 2,744 k-points): 19 s on 16 vCPUs (Intel Xeon).", "r²SCAN single point with electric field gradients (7 atoms, 1,352 k-points): 38 s on 4 vCPUs (Intel Xeon).", "r²SCAN single point (7 atoms, 576 k-points): 23 s on 4 vCPUs (Intel Xeon).", "Together these used 9.1 vCPU-minutes."]}}